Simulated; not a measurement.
{"formula": "Ag2Mg(CO3)2", "space_group": "C2/m", "property": "elastic stiffness", "method": {"name": "r²SCAN, from the stresses under small strains with the atoms relaxed, at 0 K", "program": "dft", "known_error": "In our tests of r²SCAN on semiconductors and insulators without moments, the bulk modulus was typically 6% from the measured one (167 crystals), and the shear modulus 4%, mostly too high (57)."}, "notes": ["The remaining notes are on the crystal's structure and ground state.", "r²SCAN puts Cu's and Ag's filled d levels too high, so such a compound's gap is typically 0.8 to 1.5 eV too narrow, and can close."], "caution": "Some of these results are doubtful; see the notes after them.", "structure": {"cell": {"a": 8.73, "b": 5.053, "c": 6.443, "beta": 120.96}, "sites": [["Ag", "4i", 0.1917, 0, 0.6352], ["Mg", "2a", 0, 0, 0], ["C", "4i", 0.4299, 0, 0.2218], ["O", "4i", 0.2756, 0, 0.1957], ["O", "8j", 0.0125, 0.2806, 0.2412]], "relaxed_in": "r²SCAN", "starting_structure": "a calculated one from the Alexandria database"}, "values": {"bulk_modulus_GPa": null, "shear_modulus_GPa": null, "young_modulus_GPa": null, "poisson_ratio": null, "elastically_stable": null, "elastic_constants_GPa": null, "density_g_per_cm3": 4.91}, "ground_state": {"method": "r²SCAN", "program": "dft", "energy_above_hull_meV_per_atom": 50, "magnetic_order": "none"}, "notes_on_the_results": {"notes": ["A strain of about 1% moves atoms by up to 0.51 Å, and that cell ends about 26 meV per atom below the relaxed crystal. So the crystal is unstable, or only a small barrier keeps it from a lower structure, and there are no reliable elastic constants. Atoms of the site O2, counting that element's sites in the structure's order, move furthest, one of them roughly along [201], under the strain ε₂ = −1%, ε₄ = +1.5% (x along a and y in the plane of a and b).", "A linear fit to the stresses all the same gives, in GPa, C₁₁ = 212, C₁₂ = 86.3, C₁₃ = 52.0, C₂₂ = 170, C₂₃ = 56.9, C₃₃ = 86.5, C₄₄ = −2.6, C₅₅ = 10.0, C₆₆ = 35.5, C₁₅ = 25.3, C₂₅ = 2.6, C₃₅ = −1.2, C₄₆ = −10.9 (atoms relaxed under strains of about 1%, x along a and y in the plane of a and b). By those the crystal would be mechanically unstable, but such a fit can't show that it is. These numbers may be far off, and don't count as results.", "That fit includes the lower structure's stress, so its numbers aren't this crystal's."]}, "run_times": {"this_property": ["r²SCAN relaxation in a fixed cell for the elastic constants, 8 runs (11 atoms, 160 k-points): from 10 s (5 steps) to 29 s (9 steps) on 16 vCPUs (AMD EPYC), summing to 2.2 min."]}}